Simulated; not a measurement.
{"material": "amorphous Si₀.₉B₀.₁O₀.₄₃N₁.₀₁ on 4H-SiC", "family": "amorphous insulators on GaN and silicon carbide", "design": {"channel": "4H-SiC", "host": "Si", "guest": "B", "share": 0.1, "nitrogen": 0.7}, "what": "one periodic stack of amorphous Si₀.₉B₀.₁O₀.₄₃N₁.₀₁ and 4H-SiC(0001), with two interfaces", "formula": "B5C120H24N57O24Si165", "method": "Quenched from the melt with the learned potential PET-MAD, and partly relaxed in r²SCAN with the channel's inner planes held. The barriers use this stack's line-up, HSE06 edges for the channel, and dielectric-dependent PBE0 edges for the vibrating glass. The channel is two mirrored halves, whose backs are capped with hydrogen and face each other across a gap.", "check_against_measurements": {"summary": "Barriers for holes were compared with 18 photoemission values from three groups, mostly of simple oxides on GaN. A change of insulator within one group's values was 0.63 eV off, against 1.03 eV for predicting no change, but among the metal oxides alone it was hardly better than predicting no change. Barriers for electrons failed the same check (1.6 eV off, no better than no change), and oxynitrides, the interface's own dipole and the other properties are unchecked.", "properties": {"barrier for holes": {"bar": "missed, with an error in a change of 0.63 eV, where 0.5 was allowed and predicting no change gives 1.03", "least_change_taken_as_resolved": "0.65 eV"}}, "failed": {"barrier for electrons": "an error in a change of 1.63 eV, against a bar of 0.50 and 1.60 for predicting no change"}}, "known_limit": "Against 12 measured cases on GaN and SiC, ten of this method's conduction edges were within about 0.8 eV, as often high as low. MgO's was about 3 eV too low, and that of an oxide of Al and Ti 1.5 eV too high. So a change in the barrier for electrons between insulators was no better than predicting none.", "caveats": ["By our own rule, a cell is partly crystallised if its cations' strongest Bragg peak is over half a perfect crystal's. Glassy ones have 0.15 to 0.4 of it, and some lie between.", "The hybrid's gaps of these glasses can miss those of real films by about 2 eV either way. Silica's is 9.9 eV against a measured 8.9 (Afanas'ev and Stesmans, 2000), and MgO's barriers on GaN are 2.3 eV for holes and 0.1 for electrons, against a measured 1.2 and 2.8 (Supardan and colleagues, 2019)."], "quench_ps": 13.8, "partly_crystallised": false, "strongest_bragg_peak_of_the_cations": 0.223, "barriers_ev": {"electrons": 2.236, "holes": 0.465}, "r2scan_gap_at_one_k_point_ev": 1.507, "largest_force_left_ev_angstrom": 0.084, "structure_from_learned_potential": {"lattice_angstrom": [[9.228, 5.328, 0.0], [-9.228, 5.328, 0.0], [0.0, 0.0, 44.709]], "sites_fractional": [["Si", 0.0049, 0.5111, 0.614], ["Si", 0.1716, 0.8381, 0.6136], ["Si", 0.0055, 0.0089, 0.6149], ["Si", 0.1755, 0.343, 0.612], ["Si", 0.337, 0.6643, 0.6141], ["Si", 0.3364, 0.1623, 0.6129], ["Si", 0.5055, 0.4947, 0.614], ["Si", 0.6728, 0.8314, 0.6128], ["Si", 0.5043, 0.9943, 0.6121], ["Si", 0.672, 0.3296, 0.6115], ["Si", 0.8386, 0.6721, 0.6152], ["Si", 0.8358, 0.1731, 0.6126], ["C", 0.1729, 0.6708, 0.5997], ["C", 0.3377, 0.9982, 0.5988], ["C", 0.1723, 0.171, 0.5995], ["C", 0.3421, 0.5033, 0.599], ["C", 0.5035, 0.8287, 0.5986], ["C", 0.5031, 0.3294, 0.5986], ["C", 0.6713, 0.6647, 0.5997], ["C", 0.8372, 0.0039, 0.5998], ["C", 0.6686, 0.1632, 0.5979], ["C", 0.8365, 0.5038, 0.5997], ["C", 0.0037, 0.8388, 0.6001], ["C", 0.0042, 0.3406, 0.5991], ["Si", 0.1678, 0.6673, 0.557], ["Si", 0.3338, 0.9994, 0.5565], ["Si", 0.1675, 0.1671, 0.5569], ["Si", 0.3351, 0.5008, 0.5567], ["Si", 0.5002, 0.8319, 0.5565], ["Si", 0.5001, 0.3326, 0.5566], ["Si", 0.6676, 0.666, 0.5571], ["Si", 0.8341, 0.0007, 0.557], ["Si", 0.6669, 0.1656, 0.5561], ["Si", 0.834, 0.5013, 0.557], ["Si", 0.0003, 0.8345, 0.5573], ["Si", 0.0005, 0.335, 0.5567], ["C", 0.1667, 0.5, 0.5427], ["C", 0.3333, 0.8333, 0.5427], ["C", 0.1667, 1.0, 0.5427], ["C", 0.3333, 0.3333, 0.5427], ["C", 0.5, 0.6667, 0.5427], ["C", 0.5, 0.1667, 0.5427], ["C", 0.6667, 0.5, 0.5427], ["C", 0.8333, 0.8333, 0.5427], ["C", 0.6667, 1.0, 0.5427], ["C", 0.8333, 0.3333, 0.5427], ["C", 0.0, 0.6667, 0.5427], ["C", 0.0, 0.1667, 0.5427], ["Si", 0.1667, 0.5, 0.5003], ["Si", 0.3333, 0.8333, 0.5003], ["Si", 0.1667, 1.0, 0.5003], ["Si", 0.3333, 0.3333, 0.5003], ["Si", 0.5, 0.6667, 0.5003], ["Si", 0.5, 0.1667, 0.5003], ["Si", 0.6667, 0.5, 0.5003], ["Si", 0.8333, 0.8333, 0.5003], ["Si", 0.6667, 1.0, 0.5003], ["Si", 0.8333, 0.3333, 0.5003], ["Si", 0.0, 0.6667, 0.5003], ["Si", 0.0, 0.1667, 0.5003], ["C", 0.1667, 0.6667, 0.4862], ["C", 0.3333, 0.0, 0.4862], ["C", 0.1667, 0.1667, 0.4862], ["C", 0.3333, 0.5, 0.4862], ["C", 0.5, 0.8333, 0.4862], ["C", 0.5, 0.3333, 0.4862], ["C", 0.6667, 0.6667, 0.4862], ["C", 0.8333, 0.0, 0.4862], ["C", 0.6667, 0.1667, 0.4862], ["C", 0.8333, 0.5, 0.4862], ["C", 0.0, 0.8333, 0.4862], ["C", 0.0, 0.3333, 0.4862], ["Si", 0.1667, 0.6667, 0.444], ["Si", 0.3333, 0.0, 0.444], ["Si", 0.1667, 0.1667, 0.444], ["Si", 0.3333, 0.5, 0.444], ["Si", 0.5, 0.8333, 0.444], ["Si", 0.5, 0.3333, 0.444], ["Si", 0.6667, 0.6667, 0.444], ["Si", 0.8333, 0.0, 0.444], ["Si", 0.6667, 0.1667, 0.444], ["Si", 0.8333, 0.5, 0.444], ["Si", 0.0, 0.8333, 0.444], ["Si", 0.0, 0.3333, 0.444], ["C", 1.0, 0.5, 0.43], ["C", 0.1667, 0.8333, 0.43], ["C", 0.0, 0.0, 0.43], ["C", 0.1667, 0.3333, 0.43], ["C", 0.3333, 0.6667, 0.43], ["C", 0.3333, 0.1667, 0.43], ["C", 0.5, 0.5, 0.43], ["C", 0.6667, 0.8333, 0.43], ["C", 0.5, 1.0, 0.43], ["C", 0.6667, 0.3333, 0.43], ["C", 0.8333, 0.6667, 0.43], ["C", 0.8333, 0.1667, 0.43], ["Si", 1.0, 0.5, 0.3877], ["Si", 0.1667, 0.8333, 0.3877], ["Si", 0.0, 0.0, 0.3877], ["Si", 0.1667, 0.3333, 0.3877], ["Si", 0.3333, 0.6667, 0.3877], ["Si", 0.3333, 0.1667, 0.3877], ["Si", 0.5, 0.5, 0.3877], ["Si", 0.6667, 0.8333, 0.3877], ["Si", 0.5, 1.0, 0.3877], ["Si", 0.6667, 0.3333, 0.3877], ["Si", 0.8333, 0.6667, 0.3877], ["Si", 0.8333, 0.1667, 0.3877], ["C", 0.1667, 0.6667, 0.3736], ["C", 0.3333, 0.0, 0.3736], ["C", 0.1667, 0.1667, 0.3736], ["C", 0.3333, 0.5, 0.3736], ["C", 0.5, 0.8333, 0.3736], ["C", 0.5, 0.3333, 0.3736], ["C", 0.6667, 0.6667, 0.3736], ["C", 0.8333, 0.0, 0.3736], ["C", 0.6667, 0.1667, 0.3736], ["C", 0.8333, 0.5, 0.3736], ["C", 0.0, 0.8333, 0.3736], ["C", 0.0, 0.3333, 0.3736], ["H", 0.1667, 0.6667, 0.3496], ["H", 0.3333, 0.0, 0.3496], ["H", 0.1667, 0.1667, 0.3496], ["H", 0.3333, 0.5, 0.3496], ["H", 0.5, 0.8333, 0.3496], ["H", 0.5, 0.3333, 0.3496], ["H", 0.6667, 0.6667, 0.3496], ["H", 0.8333, 0.0, 0.3496], ["H", 0.6667, 0.1667, 0.3496], ["H", 0.8333, 0.5, 0.3496], ["H", 0.0, 0.8333, 0.3496], ["H", 0.0, 0.3333, 0.3496], ["Si", 0.9981, 0.5041, 0.0013], ["Si", 0.1731, 0.8396, 0.0017], ["Si", 0.0033, 0.0069, 0.9999], ["Si", 0.1549, 0.336, 0.0005], ["Si", 0.3297, 0.675, 1.0], ["Si", 0.3262, 0.1784, 0.9985], ["Si", 0.4911, 0.506, 0.9989], ["Si", 0.6618, 0.8347, 0.9967], ["Si", 0.4978, 0.0043, 0.0022], ["Si", 0.6572, 0.3348, 0.0022], ["Si", 0.8372, 0.6783, 0.998], ["Si", 0.8242, 0.1714, 0.9997], ["C", 0.1643, 0.67, 0.015], ["C", 0.333, 0.011, 0.0144], ["C", 0.1625, 0.1735, 0.015], ["C", 0.3257, 0.5042, 0.0134], ["C", 0.5, 0.8367, 0.0143], ["C", 0.4933, 0.3409, 0.0136], ["C", 0.6659, 0.6708, 0.0119], ["C", 0.8298, 0.0027, 0.011], ["C", 0.6627, 0.1703, 0.0159], ["C", 0.8299, 0.5065, 0.0123], ["C", 0.0015, 0.8383, 0.0138], ["C", 0.9917, 0.3354, 0.0151], ["Si", 0.1667, 0.667, 0.0568], ["Si", 0.3333, 0.0027, 0.0565], ["Si", 0.1662, 0.1677, 0.0566], ["Si", 0.3319, 0.5007, 0.056], ["Si", 0.5007, 0.8336, 0.0563], ["Si", 0.4981, 0.3345, 0.0562], ["Si", 0.6669, 0.6675, 0.0555], ["Si", 0.8322, 0.0002, 0.0553], ["Si", 0.6663, 0.1669, 0.0572], ["Si", 0.8329, 0.5018, 0.056], ["Si", 0.0, 0.8339, 0.0563], ["Si", 0.9986, 0.3332, 0.0568], ["C", 0.1667, 0.5, 0.0703], ["C", 0.3333, 0.8333, 0.0703], ["C", 0.1667, 1.0, 0.0703], ["C", 0.3333, 0.3333, 0.0703], ["C", 0.5, 0.6667, 0.0703], ["C", 0.5, 0.1667, 0.0703], ["C", 0.6667, 0.5, 0.0703], ["C", 0.8333, 0.8333, 0.0703], ["C", 0.6667, 1.0, 0.0703], ["C", 0.8333, 0.3333, 0.0703], ["C", 0.0, 0.6667, 0.0703], ["C", 0.0, 0.1667, 0.0703], ["Si", 0.1667, 0.5, 0.1126], ["Si", 0.3333, 0.8333, 0.1126], ["Si", 0.1667, 1.0, 0.1126], ["Si", 0.3333, 0.3333, 0.1126], ["Si", 0.5, 0.6667, 0.1126], ["Si", 0.5, 0.1667, 0.1126], ["Si", 0.6667, 0.5, 0.1126], ["Si", 0.8333, 0.8333, 0.1126], ["Si", 0.6667, 1.0, 0.1126], ["Si", 0.8333, 0.3333, 0.1126], ["Si", 0.0, 0.6667, 0.1126], ["Si", 0.0, 0.1667, 0.1126], ["C", 0.1667, 0.6667, 0.1267], ["C", 0.3333, 0.0, 0.1267], ["C", 0.1667, 0.1667, 0.1267], ["C", 0.3333, 0.5, 0.1267], ["C", 0.5, 0.8333, 0.1267], ["C", 0.5, 0.3333, 0.1267], ["C", 0.6667, 0.6667, 0.1267], ["C", 0.8333, 0.0, 0.1267], ["C", 0.6667, 0.1667, 0.1267], ["C", 0.8333, 0.5, 0.1267], ["C", 0.0, 0.8333, 0.1267], ["C", 0.0, 0.3333, 0.1267], ["Si", 0.1667, 0.6667, 0.169], ["Si", 0.3333, 0.0, 0.169], ["Si", 0.1667, 0.1667, 0.169], ["Si", 0.3333, 0.5, 0.169], ["Si", 0.5, 0.8333, 0.169], ["Si", 0.5, 0.3333, 0.169], ["Si", 0.6667, 0.6667, 0.169], ["Si", 0.8333, 0.0, 0.169], ["Si", 0.6667, 0.1667, 0.169], ["Si", 0.8333, 0.5, 0.169], ["Si", 0.0, 0.8333, 0.169], ["Si", 0.0, 0.3333, 0.169], ["C", 1.0, 0.5, 0.1829], ["C", 0.1667, 0.8333, 0.1829], ["C", 0.0, 0.0, 0.1829], ["C", 0.1667, 0.3333, 0.1829], ["C", 0.3333, 0.6667, 0.1829], ["C", 0.3333, 0.1667, 0.1829], ["C", 0.5, 0.5, 0.1829], ["C", 0.6667, 0.8333, 0.1829], ["C", 0.5, 1.0, 0.1829], ["C", 0.6667, 0.3333, 0.1829], ["C", 0.8333, 0.6667, 0.1829], ["C", 0.8333, 0.1667, 0.1829], ["Si", 1.0, 0.5, 0.2253], ["Si", 0.1667, 0.8333, 0.2253], ["Si", 0.0, 0.0, 0.2253], ["Si", 0.1667, 0.3333, 0.2253], ["Si", 0.3333, 0.6667, 0.2253], ["Si", 0.3333, 0.1667, 0.2253], ["Si", 0.5, 0.5, 0.2253], ["Si", 0.6667, 0.8333, 0.2253], ["Si", 0.5, 1.0, 0.2253], ["Si", 0.6667, 0.3333, 0.2253], ["Si", 0.8333, 0.6667, 0.2253], ["Si", 0.8333, 0.1667, 0.2253], ["C", 0.1667, 0.6667, 0.2394], ["C", 0.3333, 0.0, 0.2394], ["C", 0.1667, 0.1667, 0.2394], ["C", 0.3333, 0.5, 0.2394], ["C", 0.5, 0.8333, 0.2394], ["C", 0.5, 0.3333, 0.2394], ["C", 0.6667, 0.6667, 0.2394], ["C", 0.8333, 0.0, 0.2394], ["C", 0.6667, 0.1667, 0.2394], ["C", 0.8333, 0.5, 0.2394], ["C", 0.0, 0.8333, 0.2394], ["C", 0.0, 0.3333, 0.2394], ["H", 0.1667, 0.6667, 0.2633], ["H", 0.3333, 0.0, 0.2633], ["H", 0.1667, 0.1667, 0.2633], ["H", 0.3333, 0.5, 0.2633], ["H", 0.5, 0.8333, 0.2633], ["H", 0.5, 0.3333, 0.2633], ["H", 0.6667, 0.6667, 0.2633], ["H", 0.8333, 0.0, 0.2633], ["H", 0.6667, 0.1667, 0.2633], ["H", 0.8333, 0.5, 0.2633], ["H", 0.0, 0.8333, 0.2633], ["H", 0.0, 0.3333, 0.2633], ["O", 0.8627, 0.8837, 0.6995], ["Si", 0.4071, 0.2512, 0.8599], ["Si", 0.0144, 0.6941, 0.6684], ["N", 0.6565, 0.371, 0.7545], ["O", 0.5728, 0.1781, 0.9158], ["Si", 0.1255, 0.27, 0.8746], ["O", 0.8696, 0.8388, 0.8088], ["Si", 0.0615, 0.7837, 0.8831], ["O", 0.6724, 0.5642, 0.7967], ["N", 0.9303, 0.1649, 0.8635], ["N", 0.4186, 0.7823, 0.7892], ["N", 0.1128, 0.178, 0.9092], ["N", 0.4477, 0.106, 0.86], ["N", 0.5081, 0.4564, 0.6513], ["N", 0.064, 0.665, 0.8556], ["N", 0.3585, 0.1762, 0.7482], ["Si", 0.5899, 0.8826, 0.7724], ["Si", 0.7879, 0.9975, 0.8786], ["N", 0.6428, 0.8026, 0.9569], ["B", 0.0981, 0.3113, 0.717], ["N", 0.1144, 0.3108, 0.9618], ["Si", 0.3717, 0.9077, 0.7749], ["Si", 0.5028, 0.4524, 0.8037], ["N", 0.8525, 0.2019, 0.6517], ["O", 0.4313, 0.6371, 0.9114], ["N", 0.3768, 0.8881, 0.9087], ["O", 0.5072, 0.9626, 0.6484], ["B", 0.495, 0.3133, 0.7558], ["N", 0.0459, 0.6842, 0.7063], ["Si", 0.8818, 0.5378, 0.8438], ["N", 0.2105, 0.872, 0.7564], ["O", 0.42, 0.0375, 0.7997], ["N", 0.3504, 0.6627, 0.6542], ["N", 0.8499, 0.9457, 0.9097], ["Si", 0.84, 0.8348, 0.7729], ["Si", 0.0143, 0.0245, 0.6912], ["N", 0.5171, 0.9643, 0.7502], ["N", 0.7034, 0.1945, 0.8227], ["Si", 0.1647, 0.5799, 0.8509], ["O", 0.4236, 0.5431, 0.8122], ["O", 0.6714, 0.792, 0.7646], ["N", 0.5417, 0.3511, 0.6993], ["Si", 0.0285, 0.9987, 0.8966], ["N", 0.7775, 0.6157, 0.8536], ["O", 0.5045, 0.5648, 0.8653], ["N", 0.5461, 0.3653, 0.887], ["Si", 0.0081, 0.508, 0.7148], ["N", 0.3455, 0.7026, 0.9615], ["N", 0.1127, 0.9149, 0.9124], ["Si", 0.6741, 0.3278, 0.7179], ["N", 0.8403, 0.4068, 0.7], ["N", 0.669, 0.0614, 0.8787], ["O", 0.3057, 0.2062, 0.9622], ["N", 0.8577, 0.6968, 0.6549], ["Si", 0.0117, 0.2113, 0.6619], ["N", 0.6625, 0.8144, 0.6515], ["B", 0.6203, 0.3243, 0.9066], ["O", 0.6517, 0.647, 0.6991], ["N", 0.0179, 0.5415, 0.7539], ["Si", 0.151, 0.1834, 0.9463], ["O", 0.1595, 0.1901, 0.7923], ["Si", 0.5121, 0.3003, 0.6622], ["Si", 0.6341, 0.5492, 0.8791], ["Si", 0.5192, 0.4952, 0.6891], ["O", 0.9612, 0.3629, 0.9134], ["N", 0.8076, 0.195, 0.9605], ["N", 0.3535, 0.149, 0.6517], ["Si", 0.7811, 0.532, 0.7772], ["Si", 0.2708, 0.0148, 0.7297], ["O", 0.4695, 0.5209, 0.9625], ["Si", 0.0046, 0.4593, 0.7892], ["N", 0.0112, 0.0514, 0.6525], ["N", 0.1675, 0.3612, 0.6501], ["N", 0.851, 0.389, 0.8671], ["N", 0.1936, 0.844, 0.9635], ["Si", 0.7643, 0.7992, 0.9326], ["O", 0.9345, 0.0062, 0.7624], ["Si", 0.5225, 0.9933, 0.713], ["Si", 0.3735, 0.5886, 0.877], ["Si", 0.348, 0.6418, 0.8135], ["O", 1.0, 0.4894, 0.9647], ["N", 0.1552, 0.0099, 0.7024], ["N", 0.9236, 0.2612, 0.7874], ["Si", 0.7614, 0.7632, 0.6749], ["N", 0.2485, 0.2387, 0.859], ["Si", 0.4664, 0.6595, 0.9465], ["Si", 0.4938, 0.026, 0.8881], ["N", 0.366, 0.984, 0.7027], ["B", 0.7775, 0.1605, 0.7991], ["O", 0.7369, 0.8586, 0.8557], ["N", 0.1645, 0.8453, 0.6526], ["B", 0.8715, 0.4028, 0.8999], ["N", 0.5017, 0.0073, 0.9637], ["O", 0.7164, 0.0183, 0.7913], ["N", 0.1561, 0.5365, 0.8123], ["Si", 0.7941, 0.212, 0.8564], ["N", 0.879, 0.5, 0.8056], ["N", 0.1876, 0.4574, 0.8746], ["Si", 0.2688, 0.2637, 0.7633], ["O", 0.0092, 0.553, 0.6503], ["N", 0.6538, 0.1628, 0.704], ["Si", 0.2656, 0.9964, 0.6742], ["Si", 0.0465, 0.719, 0.7453], ["N", 0.8767, 0.7219, 0.9563], ["O", 0.6275, 0.3033, 0.9666], ["Si", 0.2545, 0.5026, 0.6754], ["Si", 0.6356, 0.1687, 0.9508], ["N", 0.6627, 0.3019, 0.6494], ["Si", 0.845, 0.8014, 0.8438], ["N", 0.0358, 0.0091, 0.9619], ["N", 0.4967, 0.3117, 0.825], ["N", 0.44, 0.4003, 0.7687], ["Si", 0.5116, 0.8217, 0.6636], ["N", 0.1398, 0.2929, 0.7465], ["O", 0.5365, 0.8598, 0.6985], ["N", 0.0003, 0.8884, 0.8648], ["N", 0.765, 0.4188, 0.9187], ["N", 0.124, 0.4525, 0.7035], ["Si", 0.019, 0.1773, 0.7734], ["Si", 0.7628, 0.2615, 0.6742], ["Si", 0.5231, 0.1595, 0.8242], ["Si", 0.3525, 0.8613, 0.9453], ["N", 0.7071, 0.6415, 0.9124], ["O", 0.9796, 0.6496, 0.9079], ["O", 0.3697, 0.4881, 0.6978], ["N", 0.8882, 0.7067, 0.7598], ["Si", 0.067, 0.874, 0.9484], ["Si", 0.9743, 0.3384, 0.9489], ["N", 0.0187, 0.1849, 0.6992], ["Si", 0.8285, 0.5956, 0.9259], ["N", 0.3524, 0.6958, 0.8508]]}, "structure_after_r2scan": {"lattice_angstrom": [[9.228, 5.328, 0.0], [-9.228, 5.328, 0.0], [0.0, 0.0, 44.709]], "sites_fractional": [["Si", 0.0035, 0.5077, 0.6137], ["Si", 0.1701, 0.835, 0.6134], ["Si", 0.0047, 0.0064, 0.6147], ["Si", 0.1743, 0.3402, 0.6118], ["Si", 0.3353, 0.6612, 0.6139], ["Si", 0.3355, 0.1593, 0.6129], ["Si", 0.5047, 0.4915, 0.614], ["Si", 0.6718, 0.8286, 0.6125], ["Si", 0.5036, 0.9916, 0.6119], ["Si", 0.6713, 0.327, 0.6115], ["Si", 0.8377, 0.6694, 0.6148], ["Si", 0.8348, 0.1701, 0.6123], ["C", 0.1717, 0.668, 0.5995], ["C", 0.3371, 0.9956, 0.5987], ["C", 0.1718, 0.1687, 0.5994], ["C", 0.3413, 0.5007, 0.5989], ["C", 0.5026, 0.8262, 0.5984], ["C", 0.5024, 0.3269, 0.5984], ["C", 0.6702, 0.6622, 0.5995], ["C", 0.8361, 0.0011, 0.5996], ["C", 0.6677, 0.1608, 0.5977], ["C", 0.8354, 0.501, 0.5995], ["C", 0.0031, 0.8363, 0.5998], ["C", 0.0033, 0.3377, 0.5989], ["Si", 0.1677, 0.6668, 0.557], ["Si", 0.3337, 0.9989, 0.5566], ["Si", 0.1676, 0.1668, 0.5569], ["Si", 0.3351, 0.5004, 0.5567], ["Si", 0.5, 0.8313, 0.5565], ["Si", 0.5, 0.332, 0.5566], ["Si", 0.6674, 0.6654, 0.557], ["Si", 0.8338, 0.0002, 0.557], ["Si", 0.6667, 0.1651, 0.5561], ["Si", 0.8337, 0.5007, 0.557], ["Si", 0.0002, 0.8341, 0.5573], ["Si", 0.0003, 0.3345, 0.5567], ["C", 0.1667, 0.5, 0.5427], ["C", 0.3333, 0.8333, 0.5427], ["C", 0.1667, 1.0, 0.5427], ["C", 0.3333, 0.3333, 0.5427], ["C", 0.5, 0.6667, 0.5427], ["C", 0.5, 0.1667, 0.5427], ["C", 0.6667, 0.5, 0.5427], ["C", 0.8333, 0.8333, 0.5427], ["C", 0.6667, 1.0, 0.5427], ["C", 0.8333, 0.3333, 0.5427], ["C", 0.0, 0.6667, 0.5427], ["C", 0.0, 0.1667, 0.5427], ["Si", 0.1667, 0.5, 0.5003], ["Si", 0.3333, 0.8333, 0.5003], ["Si", 0.1667, 1.0, 0.5003], ["Si", 0.3333, 0.3333, 0.5003], ["Si", 0.5, 0.6667, 0.5003], ["Si", 0.5, 0.1667, 0.5003], ["Si", 0.6667, 0.5, 0.5003], ["Si", 0.8333, 0.8333, 0.5003], ["Si", 0.6667, 1.0, 0.5003], ["Si", 0.8333, 0.3333, 0.5003], ["Si", 0.0, 0.6667, 0.5003], ["Si", 0.0, 0.1667, 0.5003], ["C", 0.1667, 0.6667, 0.4862], ["C", 0.3333, 0.0, 0.4862], ["C", 0.1667, 0.1667, 0.4862], ["C", 0.3333, 0.5, 0.4862], ["C", 0.5, 0.8333, 0.4862], ["C", 0.5, 0.3333, 0.4862], ["C", 0.6667, 0.6667, 0.4862], ["C", 0.8333, 0.0, 0.4862], ["C", 0.6667, 0.1667, 0.4862], ["C", 0.8333, 0.5, 0.4862], ["C", 0.0, 0.8333, 0.4862], ["C", 0.0, 0.3333, 0.4862], ["Si", 0.1667, 0.6667, 0.444], ["Si", 0.3333, 0.0, 0.444], ["Si", 0.1667, 0.1667, 0.444], ["Si", 0.3333, 0.5, 0.444], ["Si", 0.5, 0.8333, 0.444], ["Si", 0.5, 0.3333, 0.444], ["Si", 0.6667, 0.6667, 0.444], ["Si", 0.8333, 0.0, 0.444], ["Si", 0.6667, 0.1667, 0.444], ["Si", 0.8333, 0.5, 0.444], ["Si", 0.0, 0.8333, 0.444], ["Si", 0.0, 0.3333, 0.444], ["C", 1.0, 0.5, 0.43], ["C", 0.1667, 0.8333, 0.43], ["C", 0.0, 0.0, 0.43], ["C", 0.1667, 0.3333, 0.43], ["C", 0.3333, 0.6667, 0.43], ["C", 0.3333, 0.1667, 0.43], ["C", 0.5, 0.5, 0.43], ["C", 0.6667, 0.8333, 0.43], ["C", 0.5, 1.0, 0.43], ["C", 0.6667, 0.3333, 0.43], ["C", 0.8333, 0.6667, 0.43], ["C", 0.8333, 0.1667, 0.43], ["Si", 1.0, 0.5, 0.3877], ["Si", 0.1667, 0.8333, 0.3877], ["Si", 0.0, 0.0, 0.3877], ["Si", 0.1667, 0.3333, 0.3877], ["Si", 0.3333, 0.6667, 0.3877], ["Si", 0.3333, 0.1667, 0.3877], ["Si", 0.5, 0.5, 0.3877], ["Si", 0.6667, 0.8333, 0.3877], ["Si", 0.5, 1.0, 0.3877], ["Si", 0.6667, 0.3333, 0.3877], ["Si", 0.8333, 0.6667, 0.3877], ["Si", 0.8333, 0.1667, 0.3877], ["C", 0.1667, 0.6667, 0.3736], ["C", 0.3333, 0.0, 0.3736], ["C", 0.1667, 0.1667, 0.3736], ["C", 0.3333, 0.5, 0.3736], ["C", 0.5, 0.8333, 0.3736], ["C", 0.5, 0.3333, 0.3736], ["C", 0.6667, 0.6667, 0.3736], ["C", 0.8333, 0.0, 0.3736], ["C", 0.6667, 0.1667, 0.3736], ["C", 0.8333, 0.5, 0.3736], ["C", 0.0, 0.8333, 0.3736], ["C", 0.0, 0.3333, 0.3736], ["H", 0.1667, 0.6667, 0.3496], ["H", 0.3333, 0.0, 0.3496], ["H", 0.1667, 0.1667, 0.3496], ["H", 0.3333, 0.5, 0.3496], ["H", 0.5, 0.8333, 0.3496], ["H", 0.5, 0.3333, 0.3496], ["H", 0.6667, 0.6667, 0.3496], ["H", 0.8333, 0.0, 0.3496], ["H", 0.6667, 0.1667, 0.3496], ["H", 0.8333, 0.5, 0.3496], ["H", 0.0, 0.8333, 0.3496], ["H", 0.0, 0.3333, 0.3496], ["Si", 0.9982, 0.5007, 0.001], ["Si", 0.1727, 0.8359, 0.0016], ["Si", 0.0028, 0.0029, 0.9998], ["Si", 0.1548, 0.3325, 0.0004], ["Si", 0.3297, 0.6717, 0.0], ["Si", 0.3261, 0.1749, 0.9985], ["Si", 0.4906, 0.5026, 0.9989], ["Si", 0.6611, 0.831, 0.9966], ["Si", 0.4972, 0.0013, 0.002], ["Si", 0.6564, 0.3313, 0.0018], ["Si", 0.8368, 0.6745, 0.998], ["Si", 0.8238, 0.1685, 0.9996], ["C", 0.1638, 0.6668, 0.015], ["C", 0.3325, 0.0078, 0.0143], ["C", 0.1622, 0.1702, 0.015], ["C", 0.3255, 0.5011, 0.0135], ["C", 0.4996, 0.8341, 0.0144], ["C", 0.4934, 0.3382, 0.0136], ["C", 0.6655, 0.6678, 0.0119], ["C", 0.8297, 1.0, 0.0109], ["C", 0.6621, 0.1677, 0.0159], ["C", 0.8296, 0.5029, 0.0121], ["C", 0.0009, 0.835, 0.0139], ["C", 0.9917, 0.3327, 0.0152], ["Si", 0.1665, 0.6663, 0.0567], ["Si", 0.3332, 0.0023, 0.0564], ["Si", 0.1661, 0.1672, 0.0565], ["Si", 0.3316, 0.5, 0.056], ["Si", 0.5007, 0.8332, 0.0562], ["Si", 0.498, 0.334, 0.0561], ["Si", 0.6667, 0.6668, 0.0553], ["Si", 0.8321, 0.9996, 0.0552], ["Si", 0.6661, 0.1664, 0.0571], ["Si", 0.8327, 0.501, 0.0558], ["Si", 0.0, 0.8334, 0.0562], ["Si", 0.9985, 0.3327, 0.0567], ["C", 0.1667, 0.5, 0.0703], ["C", 0.3333, 0.8333, 0.0703], ["C", 0.1667, 1.0, 0.0703], ["C", 0.3333, 0.3333, 0.0703], ["C", 0.5, 0.6667, 0.0703], ["C", 0.5, 0.1667, 0.0703], ["C", 0.6667, 0.5, 0.0703], ["C", 0.8333, 0.8333, 0.0703], ["C", 0.6667, 1.0, 0.0703], ["C", 0.8333, 0.3333, 0.0703], ["C", 0.0, 0.6667, 0.0703], ["C", 0.0, 0.1667, 0.0703], ["Si", 0.1667, 0.5, 0.1126], ["Si", 0.3333, 0.8333, 0.1126], ["Si", 0.1667, 1.0, 0.1126], ["Si", 0.3333, 0.3333, 0.1126], ["Si", 0.5, 0.6667, 0.1126], ["Si", 0.5, 0.1667, 0.1126], ["Si", 0.6667, 0.5, 0.1126], ["Si", 0.8333, 0.8333, 0.1126], ["Si", 0.6667, 1.0, 0.1126], ["Si", 0.8333, 0.3333, 0.1126], ["Si", 0.0, 0.6667, 0.1126], ["Si", 0.0, 0.1667, 0.1126], ["C", 0.1667, 0.6667, 0.1267], ["C", 0.3333, 0.0, 0.1267], ["C", 0.1667, 0.1667, 0.1267], ["C", 0.3333, 0.5, 0.1267], ["C", 0.5, 0.8333, 0.1267], ["C", 0.5, 0.3333, 0.1267], ["C", 0.6667, 0.6667, 0.1267], ["C", 0.8333, 0.0, 0.1267], ["C", 0.6667, 0.1667, 0.1267], ["C", 0.8333, 0.5, 0.1267], ["C", 0.0, 0.8333, 0.1267], ["C", 0.0, 0.3333, 0.1267], ["Si", 0.1667, 0.6667, 0.169], ["Si", 0.3333, 0.0, 0.169], ["Si", 0.1667, 0.1667, 0.169], ["Si", 0.3333, 0.5, 0.169], ["Si", 0.5, 0.8333, 0.169], ["Si", 0.5, 0.3333, 0.169], ["Si", 0.6667, 0.6667, 0.169], ["Si", 0.8333, 0.0, 0.169], ["Si", 0.6667, 0.1667, 0.169], ["Si", 0.8333, 0.5, 0.169], ["Si", 0.0, 0.8333, 0.169], ["Si", 0.0, 0.3333, 0.169], ["C", 1.0, 0.5, 0.1829], ["C", 0.1667, 0.8333, 0.1829], ["C", 0.0, 0.0, 0.1829], ["C", 0.1667, 0.3333, 0.1829], ["C", 0.3333, 0.6667, 0.1829], ["C", 0.3333, 0.1667, 0.1829], ["C", 0.5, 0.5, 0.1829], ["C", 0.6667, 0.8333, 0.1829], ["C", 0.5, 1.0, 0.1829], ["C", 0.6667, 0.3333, 0.1829], ["C", 0.8333, 0.6667, 0.1829], ["C", 0.8333, 0.1667, 0.1829], ["Si", 1.0, 0.5, 0.2253], ["Si", 0.1667, 0.8333, 0.2253], ["Si", 0.0, 0.0, 0.2253], ["Si", 0.1667, 0.3333, 0.2253], ["Si", 0.3333, 0.6667, 0.2253], ["Si", 0.3333, 0.1667, 0.2253], ["Si", 0.5, 0.5, 0.2253], ["Si", 0.6667, 0.8333, 0.2253], ["Si", 0.5, 1.0, 0.2253], ["Si", 0.6667, 0.3333, 0.2253], ["Si", 0.8333, 0.6667, 0.2253], ["Si", 0.8333, 0.1667, 0.2253], ["C", 0.1667, 0.6667, 0.2394], ["C", 0.3333, 0.0, 0.2394], ["C", 0.1667, 0.1667, 0.2394], ["C", 0.3333, 0.5, 0.2394], ["C", 0.5, 0.8333, 0.2394], ["C", 0.5, 0.3333, 0.2394], ["C", 0.6667, 0.6667, 0.2394], ["C", 0.8333, 0.0, 0.2394], ["C", 0.6667, 0.1667, 0.2394], ["C", 0.8333, 0.5, 0.2394], ["C", 0.0, 0.8333, 0.2394], ["C", 0.0, 0.3333, 0.2394], ["H", 0.1667, 0.6667, 0.2633], ["H", 0.3333, 0.0, 0.2633], ["H", 0.1667, 0.1667, 0.2633], ["H", 0.3333, 0.5, 0.2633], ["H", 0.5, 0.8333, 0.2633], ["H", 0.5, 0.3333, 0.2633], ["H", 0.6667, 0.6667, 0.2633], ["H", 0.8333, 0.0, 0.2633], ["H", 0.6667, 0.1667, 0.2633], ["H", 0.8333, 0.5, 0.2633], ["H", 0.0, 0.8333, 0.2633], ["H", 0.0, 0.3333, 0.2633], ["O", 0.8609, 0.8792, 0.6988], ["Si", 0.4043, 0.2407, 0.86], ["Si", 0.012, 0.6894, 0.6684], ["N", 0.6529, 0.3604, 0.7545], ["O", 0.5718, 0.1698, 0.9155], ["Si", 0.1247, 0.2615, 0.8749], ["O", 0.8681, 0.8314, 0.8086], ["Si", 0.0584, 0.7733, 0.883], ["O", 0.6704, 0.5544, 0.7966], ["N", 0.929, 0.156, 0.8638], ["N", 0.4161, 0.7722, 0.789], ["N", 0.1094, 0.1687, 0.9096], ["N", 0.4463, 0.0964, 0.86], ["N", 0.5085, 0.4516, 0.6512], ["N", 0.0613, 0.6553, 0.8555], ["N", 0.3546, 0.1662, 0.7478], ["Si", 0.5871, 0.8725, 0.7723], ["Si", 0.7866, 0.9882, 0.8785], ["N", 0.6422, 0.796, 0.9568], ["B", 0.0987, 0.3059, 0.7171], ["N", 0.1121, 0.3033, 0.962], ["Si", 0.3693, 0.8978, 0.7751], ["Si", 0.5011, 0.443, 0.8039], ["N", 0.8509, 0.198, 0.6513], ["O", 0.4288, 0.63, 0.9115], ["N", 0.3749, 0.8805, 0.9087], ["O", 0.5068, 0.9581, 0.6481], ["B", 0.4912, 0.3025, 0.7559], ["N", 0.0408, 0.675, 0.7061], ["Si", 0.8792, 0.5281, 0.8437], ["N", 0.2075, 0.861, 0.7563], ["O", 0.4183, 0.0289, 0.7994], ["N", 0.3487, 0.6585, 0.6539], ["N", 0.8483, 0.9355, 0.9093], ["Si", 0.8373, 0.8252, 0.7728], ["Si", 0.0129, 0.0201, 0.6909], ["N", 0.5131, 0.9528, 0.75], ["N", 0.7012, 0.1833, 0.8228], ["Si", 0.1625, 0.5707, 0.8507], ["O", 0.4235, 0.5352, 0.8126], ["O", 0.6687, 0.7819, 0.7644], ["N", 0.5417, 0.347, 0.6992], ["Si", 0.0284, 0.9907, 0.8961], ["N", 0.7758, 0.6073, 0.8534], ["O", 0.5029, 0.5573, 0.8658], ["N", 0.5449, 0.3567, 0.8867], ["Si", 0.005, 0.5, 0.7147], ["N", 0.3462, 0.6984, 0.9616], ["N", 0.1098, 0.9052, 0.9122], ["Si", 0.6707, 0.3185, 0.7181], ["N", 0.8379, 0.3946, 0.7004], ["N", 0.6668, 0.0507, 0.8787], ["O", 0.3054, 0.2015, 0.9622], ["N", 0.8558, 0.693, 0.6545], ["Si", 0.01, 0.2085, 0.6621], ["N", 0.6603, 0.8093, 0.6512], ["B", 0.6195, 0.3162, 0.9062], ["O", 0.6489, 0.6421, 0.6987], ["N", 0.0131, 0.5316, 0.7538], ["Si", 0.1501, 0.177, 0.9463], ["O", 0.155, 0.1782, 0.7923], ["Si", 0.5107, 0.2945, 0.6623], ["Si", 0.6328, 0.5405, 0.879], ["Si", 0.5175, 0.4893, 0.6891], ["O", 0.9631, 0.3578, 0.9134], ["N", 0.8071, 0.1932, 0.9607], ["N", 0.3522, 0.1437, 0.6517], ["Si", 0.7788, 0.5216, 0.7771], ["Si", 0.2661, 0.0041, 0.7297], ["O", 0.4675, 0.5153, 0.9626], ["Si", 0.0021, 0.4492, 0.7892], ["N", 0.0106, 0.0493, 0.6523], ["N", 0.1651, 0.3581, 0.6499], ["N", 0.85, 0.38, 0.8672], ["N", 0.1935, 0.8383, 0.9634], ["Si", 0.7627, 0.7906, 0.9324], ["O", 0.9324, 0.9962, 0.7616], ["Si", 0.5181, 0.9842, 0.7129], ["Si", 0.3715, 0.5807, 0.877], ["Si", 0.3463, 0.6323, 0.8135], ["O", 0.0026, 0.4857, 0.9646], ["N", 0.1521, 0.0023, 0.7021], ["N", 0.9207, 0.251, 0.7872], ["Si", 0.7588, 0.7579, 0.6745], ["N", 0.2451, 0.2259, 0.8597], ["Si", 0.4658, 0.6542, 0.9465], ["Si", 0.4931, 0.0174, 0.888], ["N", 0.3609, 0.9732, 0.7026], ["B", 0.7747, 0.1499, 0.7992], ["O", 0.7354, 0.8498, 0.8555], ["N", 0.162, 0.8405, 0.6523], ["B", 0.8725, 0.3959, 0.8997], ["N", 0.5012, 0.0034, 0.9636], ["O", 0.7139, 0.0082, 0.7908], ["N", 0.1547, 0.5282, 0.812], ["Si", 0.7926, 0.2025, 0.8565], ["N", 0.8772, 0.4902, 0.8055], ["N", 0.1872, 0.4481, 0.8743], ["Si", 0.2659, 0.2533, 0.7636], ["O", 0.0064, 0.5491, 0.65], ["N", 0.6461, 0.1534, 0.7032], ["Si", 0.2637, 0.9904, 0.6742], ["Si", 0.0428, 0.7092, 0.7453], ["N", 0.8758, 0.7151, 0.9565], ["O", 0.6231, 0.2973, 0.9663], ["Si", 0.2528, 0.4979, 0.6754], ["Si", 0.6348, 0.1645, 0.9506], ["N", 0.661, 0.297, 0.6492], ["Si", 0.8437, 0.7927, 0.8436], ["N", 0.037, 0.0029, 0.9619], ["N", 0.4938, 0.3011, 0.8251], ["N", 0.4366, 0.3892, 0.7691], ["Si", 0.5099, 0.8166, 0.6633], ["N", 0.1383, 0.2839, 0.7465], ["O", 0.5345, 0.853, 0.6982], ["N", 0.999, 0.879, 0.8645], ["N", 0.7638, 0.4101, 0.9181], ["N", 0.1234, 0.4473, 0.7035], ["Si", 0.0157, 0.1669, 0.7733], ["Si", 0.7583, 0.2533, 0.6739], ["Si", 0.5211, 0.1495, 0.8242], ["Si", 0.352, 0.8556, 0.9453], ["N", 0.7063, 0.6325, 0.9124], ["O", 0.9788, 0.6401, 0.9082], ["O", 0.3675, 0.4816, 0.6973], ["N", 0.8847, 0.697, 0.7597], ["Si", 0.0665, 0.8672, 0.9483], ["Si", 0.9746, 0.3335, 0.9489], ["N", 0.0181, 0.1806, 0.6992], ["Si", 0.8274, 0.5865, 0.9261], ["N", 0.35, 0.687, 0.8507]]}, "definitions": "The barrier for holes is the channel's valence edge less the insulator's, and that for electrons is the insulator's conduction edge less the channel's. By our own rule, the glass's valence edge passes over one filled level for every 20 anions, which in oxides usually puts it 0.2 to 0.7 eV under the highest, and with nitrogen can put it further. Its conduction edge passes over up to as many empty levels that are spread over fewer than ten atoms.", "run_times": ["r²SCAN and HSE06 on the channel's crystal (8 atoms): 8 s on 16 vCPUs (Intel Xeon).", "melt, quench and vibrations of the glass with PET-MAD, 6 runs (127 atoms): 2,430 to 2,977 s each on 4 vCPUs (AMD EPYC).", "r²SCAN relaxation of the glass in the DFT code, 5 runs (127 atoms): 113 to 867 s each on 16 vCPUs (AMD EPYC, Intel Xeon).", "levels of the glass in the DFT code, once with HSE06 and twice with dielectric-dependent PBE0, 5 runs (127 atoms): 139 to 190 s each on 16 vCPUs (AMD EPYC).", "r²SCAN relaxation of the glass in the DFT code, with no result: 272 s on 16 vCPUs (AMD EPYC).", "melt and quench of the insulator on the channel with PET-MAD, 10 runs (299 atoms): 1,435 to 1,891 s each on 16 vCPUs (AMD EPYC, Intel Xeon).", "r²SCAN relaxation of the stack in the DFT code, 10 runs (395 atoms): 134 to 508 s each on 16 vCPUs (AMD EPYC, Intel Xeon)."]}